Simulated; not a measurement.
{"formula": "ScInS2", "space_group": "P6_3/mmc", "property": "large polarons", "method": {"name": "r²SCAN, by Fröhlich's model and Feynman's solution of it, from the band masses, the Born charges and the vibrations at Γ", "program": "dft", "known_error": "In our tests on six simple semiconductors and halides, the electrons' coupling lay within 20% of the value that follows from measurements in five (listed by Devreese, arXiv:cond-mat/0004497) and was half of it in CuCl (whose measured phonon we took from memory), and holes, edges of d or f bands and compounds of Pb, Bi or Po weren't tested."}, "notes": ["Spin–orbit coupling is left out. Where an edge is made of the levels of In, other than s levels, it can change that carrier's mass severalfold, and the other values change with the mass.", "Masses are in electron masses, at the polar phonons' energy from each band edge, and α is the Fröhlich coupling. The model leaves out short-range forces, which can trap a carrier whatever its α.", "Here k is in the reciprocal vectors of the cell that is given."], "caution": "Some of these results are doubtful; see the notes after them.", "structure": {"cell": {"a": 3.738, "c": 14.89}, "sites": [["Sc", "2a", 0, 0, 0], ["In", "2c", "1/3", "2/3", 0.25], ["S", "4f", "1/3", "2/3", 0.5967]], "relaxed_in": "r²SCAN", "starting_structure": "a calculated one, made by putting other elements into a structure from the Materials Project or the Crystallography Open Database and relaxing it with the learned potential PET-OMat"}, "values": {"electron_frohlich_coupling": 1.34, "electron_polaron_binding_meV": 35, "electron_polaron_mass_m_e": 0.53, "hole_frohlich_coupling": 1.24, "hole_polaron_binding_meV": 32, "hole_polaron_mass_m_e": 0.4, "mean_longitudinal_polar_phonon_meV": 26}, "ground_state": {"method": "r²SCAN", "program": "dft", "energy_above_hull_meV_per_atom": 42, "magnetic_order": "none"}, "notes_on_the_results": {"notes": ["ε∞ is 9.70 and ε₀ is 60.5, and 1/ε∞ − 1/ε₀, as a mean over directions, is 0.0854. The longitudinal polar modes that screen most lie between 10 and 44 meV. One mean stands for them only roughly.", "Electrons, at K: the conductivity mass is 0.42, and α uses ⟨√m⟩² = 0.42. Summed over the polar modes, α is 1.34, and with a mean phonon of 26 meV the length √(ħ/2mω) is 18.8 Å. The polaron is bound by 34.9 meV, and its mass is 0.53. Another valley at a point near k = (0.44, 0.11, 0), 0.11 eV further from the gap, is left out.", "Holes, at Γ: the conductivity mass is 0.30, and α uses ⟨√m⟩² = 0.36. Summed over the polar modes, α is 1.24, and with a mean phonon of 26 meV the length √(ħ/2mω) is 20.2 Å. The polaron is bound by 32.3 meV, and its mass is 0.40. With the band's anisotropy, the coupling is taken to add to the polaron's mass as α = 1.54 would in a round band. By direction and band, the masses run from about 0.14 to 0.68 or more, so one mass stands for them only roughly.", "With so narrow a calculated gap, ε∞ and a light band's mass can be far off, and the polarons' values with them.", "The remaining notes are on the crystal's structure and ground state.", "At its size, the gap in r²SCAN is typically 20 to 40% too narrow, by our tests, and can be under half the real one."]}, "run_times": {"this_property": ["r²SCAN DFPT Γ-point phonons, permittivity and Born charges with their ground state (8 atoms, 98 k-points, further k-points of its own for the field's response): 32 s on 16 vCPUs (Intel Xeon).", "r²SCAN DFPT Γ-point phonons with their ground state (8 atoms, 432 k-points): 49 s on 16 vCPUs (Intel Xeon).", "r²SCAN single point with band energies, 6 runs (8 atoms, 243 k-points): from 7 s (bands at 1 k-point) to 24 s (bands at 57 k-points) on 4 vCPUs, summing to 90 s.", "Together these used 28 vCPU-minutes."]}}